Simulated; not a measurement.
{"formula": "YScP2", "space_group": "P4/mmm", "property": "relaxed structure and formation energy", "method": {"name": "r²SCAN", "program": "dft", "known_error": "On compounds other than oxides and halides in our tests, it missed measured formation enthalpies by 0.06 eV per atom and volumes by 1.6% on average. Its competing phases and elements may have used any of our builds. Put on one zero, their energies agreed within 0.13 meV per atom in nine of ten, but about one magnetic run in fifty ended in another state."}, "notes": ["A learned potential took the relaxation's first steps, and DFT finished it. No distortion of lower symmetry was looked for, except any that an order of spins or orbitals brings, so the crystal may be unstable against one.", "The hull is built from a list of measured and predicted phases of these elements, in the same method. Most of those were relaxed by a learned potential and then loosely by DFT, which in a few left the potential's cell as it was.", "In our tests the cohesive energies of 22 transition metals missed by 0.4 eV per atom on average, and a compound carries its elements' errors in proportion.", "The states at the Fermi level are averaged over about 0.1 eV.", "A label such as P1 counts that element's sites, in the structure's order.", "Our list of phases has no other structure of this formula, so none was compared."], "structure": {"cell": {"a": 3.904, "c": 5.513}, "sites": [["Y", "1a", 0, 0, 0], ["Sc", "1d", 0.5, 0.5, 0.5], ["P", "1b", 0, 0, 0.5], ["P", "1c", 0.5, 0.5, 0]], "relaxed_in": "r²SCAN", "before_relaxation": {"source": "a calculated one from the Alexandria database", "space_group": "P4/mmm", "cell": {"a": 3.898, "c": 5.506}, "sites": [["Y", "1a", 0, 0, 0], ["Sc", "1d", 0.5, 0.5, 0.5], ["P", "1b", 0, 0, 0.5], ["P", "1c", 0.5, 0.5, 0]]}}, "values": {"formation_energy_eV_per_atom": -1.728, "energy_above_hull_meV_per_atom": 55, "cohesive_energy_eV_per_atom": 5.46, "band_gap_eV": 0.0, "states_at_fermi_level_per_eV_per_atom": 0.09, "unenhanced_sommerfeld_coefficient_mJ_per_K2_per_mol_of_atoms": 0.21, "density_g_per_cm3": 3.87, "volume_Å3_per_atom": 21.0, "magnetic_order": "none", "dimensions_of_bonding": 3, "is_polar": false, "nearest_neighbours_Å": {"Sc–P": 2.76, "Y–P": 2.76}, "neighbours": {"Y": "6 P at 2.76 Å [YP₆ octahedron]", "Sc": "6 P at 2.76 Å [ScP₆ octahedron]", "P1": "2 Y at 2.76 Å and 4 Sc at 2.76 Å", "P2": "2 Sc at 2.76 Å and 4 Y at 2.76 Å"}, "shortest_distances_of_other_pairs_Å": {"Y–Sc": 3.9, "Y–Y": 3.9, "Sc–Sc": 3.9}, "lowest_mixture_of_other_formulas": [{"formula": "ScP", "space_group": "Fm-3m", "share_of_atoms": 0.5, "formation_energy_eV_per_atom": -1.693, "structure_is_from": "the Materials Project"}, {"formula": "YP", "space_group": "Fm-3m", "share_of_atoms": 0.5, "formation_energy_eV_per_atom": -1.872, "structure_is_from": "the Materials Project"}], "energy_above_that_mixture_meV_per_atom": 55}, "notes_on_the_results": {"notes": ["Through its 6 P, Y shares edges with 4 Y and 8 Sc, and corners with 6 Y (Y–P–Y 180°). Through its 6 P, Sc shares edges with 8 Y and 4 Sc, and corners with 6 Sc (Sc–P–Sc 180°).", "The formation energy is relative to hcp Y (ferromagnetic in r²SCAN, unlike the real metal; the moments lower that metal by about 40 meV per Y atom), hcp Sc (ferromagnetic in r²SCAN, unlike the real metal; the moments lower that metal by about 40 meV per Sc atom) and black P (measured enthalpies usually start from red P or else from white P, which lies higher).", "No lower state came from starting with parallel spins.", "Its electrons could fill whole bands, but these overlap the next by at least 0.79 eV."]}, "run_times": {"relaxation_and_ground_state": ["The learned potential PET-MAD, first guess at the structure, which DFT may not use (4 atoms): 12 s on 4 vCPUs (AMD EPYC).", "r²SCAN single point, 4 runs (4 atoms): from 4 s (392 k-points, light settings) to 7 s (392 k-points, spin-polarised, light settings) on 4 vCPUs, summing to 23 s.", "r²SCAN relaxation (4 atoms, 490 k-points, 3 steps): 8 s on 4 vCPUs (AMD EPYC).", "r²SCAN relaxation (4 atoms, 2,592 k-points, 4 steps): 10 s on 16 vCPUs (AMD EPYC).", "r²SCAN single point with band energies (4 atoms, 490 k-points, bands at 224 k-points): 8 s on 4 vCPUs (AMD EPYC).", "Together these used 6.1 vCPU-minutes."]}}